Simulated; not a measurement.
{"formula": "Sc6FeIn2", "space_group": "P-62m", "property": "magnetic ground state among collinear orders", "method": {"name": "r²SCAN", "program": "dft", "known_error": "On metals of V to Ni other than oxides and halides in our tests, it told rightly whether a magnet has a net moment or is an antiferromagnet in 82 of 96, made strong magnets' net moments 14% too large on average, and gave moments to 13 of 22 that have no magnetic order. Its competing phases and elements may have used any of our builds. Put on one zero, their energies agreed within 0.13 meV per atom in nine of ten, but about one magnetic run in fifty ended in another state."}, "notes": ["The moments are spins alone, and a site's is that within a sphere whose radius is about 0.4 of its atom's shortest bond.", "A label such as Sc1 counts that element's sites, in the structure's order.", "The polarisation is averaged over about 0.1 eV.", "Moments that are too large can reverse the polarisation's sign, as they do in iron.", "r²SCAN puts the magnetic metals Cr, Fe and Co too low in energy beside many of their compounds, so one that has been made can seem unstable, most of all where that element is among its competing phases.", "In our tests r²SCAN made most magnetic metals' net moments too large, a few by over half. A weak moment can be several times too large, and even a large one may not be real."], "caution": "Some of these results are doubtful; see the notes after them.", "values": {"magnetic_order": "ferrimagnetic", "kind_of_order_is_decided_in_this_method": true, "net_moment_μB_per_formula_unit": 1.12, "magnetisation_T": 0.065, "site_moments_μB": {"Sc1": 0.31, "Sc2": 0.28, "Fe": -2.24, "In": -0.04}, "spin_polarisation_at_fermi_level_percent": 44, "list_of_orders": [{"order": "parallel spins on Fe", "energy_meV_per_magnetic_atom": 0}, {"order": "spins opposed in none of the Fe–Fe pairs at 3.59 Å and 1/3 at 8.06 Å", "energy_meV_per_magnetic_atom": 28}, {"order": "spins opposed in none of the Fe–Fe pairs at 3.59 Å and 2/3 at 8.06 Å", "energy_meV_per_magnetic_atom": 64}, {"order": "spins opposed in half of the Fe–Fe pairs at 3.59 Å and none at 8.06 Å", "energy_meV_per_magnetic_atom": 139}, {"order": "spins opposed in all of the Fe–Fe pairs at 3.59 Å and 2/3 at 8.06 Å", "energy_meV_per_magnetic_atom": 221}]}, "structure": {"cell": {"a": 8.062, "c": 3.591}, "sites": [["Sc", "3f", 0.3904, 0, 0], ["Sc", "3g", 0.7616, 0, 0.5], ["Fe", "1a", 0, 0, 0], ["In", "2d", "1/3", "2/3", 0.5]], "relaxed_in": "r²SCAN", "starting_structure": "a calculated one from the Alexandria database"}, "ground_state": {"method": "r²SCAN", "program": "dft", "energy_above_hull_meV_per_atom": 60}, "notes_on_the_results": {"notes": ["By their coarse meshes of k-points, the list's energies can be several meV off.", "The largest moments, on Fe, are outweighed by an opposed spin that is spread over the other atoms and between them.", "This is the lowest state found from 13 collinear starts. The list's distances and energies, per Fe, are from rougher runs with fewer k-points, on the structure relaxed from parallel spins. With the two compared states relaxed and with the full k-points, the best other state of short period whose large spins aren't parallel (spins opposed in none of the pairs at 3.59 Å and 2/3 at 8.06 Å) lies 61 meV per Fe higher. An order that turns over less often, as with two layers up and two down, or unevenly, as with one spin in four, lies closer to parallel spins, at +27 meV per Fe with the full k-points, but isn't counted as the best other state. The list leaves out further states, from +157 up."]}}